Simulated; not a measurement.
{"formula": "Sr2PH", "space_group": "P2_1/c", "property": "Bader charges", "method": {"name": "r²SCAN, with Bader's analysis of the density", "program": "our DFT code", "known_error": "In our tests on over 100 crystals, our DFT code's and VASP's mean charges of an element differed by 0.01 e in the median, and by about 0.3 e at most, in perchlorates, where our DFT code's match a calculation with all the electrons."}, "notes": ["A Bader charge is not an oxidation state: in a salt it's usually smaller, and in an alloy it also counts how the atoms share the space.", "Our own script averages the atoms' charges, and gives any maximum of the density on a bond between two like atoms of a non-metal or metalloid to those atoms.", "The remaining notes are on the crystal's structure and ground state.", "The gap in r²SCAN is typically 20 to 30% too narrow, by our tests."], "structure": {"cell": {"a": 7.302, "b": 7.884, "c": 7.114, "beta": 103.63}, "sites": [["Sr", "4e", 0.0692, 0.1245, 0.2685], ["Sr", "4e", 0.4193, 0.7402, 0.4845], ["P", "4e", 0.2982, 0.0612, 0.6884], ["H", "4e", 0.1414, 0.6517, 0.631]], "relaxed_in": "r²SCAN", "starting_structure": "a calculated one from the Alexandria database"}, "values": {"mean_charges_e": {"Sr": 1.43, "P": -2.06, "H": -0.79}, "mean_basin_volumes_Å3": {"Sr": 20.6, "P": 43.1, "H": 15.1}}, "ground_state": {"method": "r²SCAN", "program": "our DFT code", "energy_above_hull_meV_per_atom": 0, "magnetic_order": "none"}, "run_times": {"this_property": ["Our DFT code, r²SCAN single point with Bader charges (16 atoms, 120 k-points): 6 s on 16 vCPUs (AMD EPYC)."]}}